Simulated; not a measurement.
{"formula": "Sr3Ga3SbSi2O14", "space_group": "P321", "property": "point defect", "of": {"defect": "Sr vacancy"}, "method": {"name": "DD-RSH-CAM supercell at one k-point, with the atoms held where r²SCAN left them after a search in PBEsol, and corrected for its size", "program": "VASP 6.6.1, with our DFT code for the band gap and the permittivities, and pydefect 0.10.1 for the correction"}, "notes": ["Charges from +4 to −2 were calculated, in a supercell of 69 atoms whose images lie 9.7 Å apart. There, at one mean-value k-point, away from Γ, VASP relaxed 47 defect structures with PBEsol, and then, with r²SCAN, the best at each charge that the defect held. A relaxation stops, often at its first step in the second functional, once it is predicted to gain under 4 meV more in the first or 8 meV in the second, and that gain is counted. One that runs out of steps may have up to 50 meV left. The size correction (after Kumagai and Oba) uses a static permittivity of 10.7 to 16.2 by axis.", "Only the nearest neighbours are listed, so longer bonds may be left out.", "In our tests on nine oxides of Zn, Cd or main-group metals, DD-RSH-CAM's gap was always wider than the measured one, by 0.7 eV on average. So this gap may be too wide, and levels may lie nearer one edge or both than is given.", "The remaining notes are on the crystal's structure and ground state.", "The gap in r²SCAN is typically 20 to 30% too narrow, by our tests."], "caution": "Some of these results are doubtful; see the notes after them.", "values": {"host_band_gap_eV": 7.6, "stable_charges": null, "transition_levels": [{"charges": "+1/0", "above_valence_band_eV": null, "below_conduction_band_eV": null}, {"charges": "0/-1", "above_valence_band_eV": null, "below_conduction_band_eV": null}, {"charges": "-1/-2", "above_valence_band_eV": 2.88, "below_conduction_band_eV": 4.72}]}, "structure": {"cell": {"a": 8.286, "c": 5.091}, "sites": [["Sr", "3e", 0.4324, 0, 0], ["Ga", "3f", 0.7493, 0, 0.5], ["Sb", "1a", 0, 0, 0], ["Si", "2d", "1/3", "2/3", 0.4674], ["O", "2d", "1/3", "2/3", 0.7812], ["O", "6g", 0.094, 0.2223, 0.7711], ["O", "6g", 0.1681, 0.6952, 0.3348]], "relaxed_in": "r²SCAN", "starting_structure": "a calculated one from the Materials Cloud three-dimensional crystals database, as copied in the data set Massive Atomic Diversity"}, "ground_state": {"method": "r²SCAN", "program": "our DFT code", "energy_above_hull_meV_per_atom": 0, "magnetic_order": "none"}, "notes_on_the_results": {"notes": ["VASP then ran DD-RSH-CAM on five of the defect's structures and on the perfect cell, with the atoms held. Those are the states that were stable in r²SCAN or might become so, and the hybrid hasn't tested any other charge. The valence-band top is the perfect cell's highest level, moved by r²SCAN's step from its k-point to the true top, and the gap of 7.6 eV is DD-RSH-CAM's by our DFT code. These values leave out spin–orbit coupling, which hardly changes the ground state's gap. DD-RSH-CAM's share of exact exchange falls from 100% at short range to 32% at long range, which is the inverse of the crystal's electronic permittivity, and is half way between at 0.3 Å.", "The study in r²SCAN has these doubts. The closed shell at a charge of 0 came out unstable beside a stable open one, from whose structure it wasn't started. So a lower form or spin of it may have been missed, and its energy and levels aren't settled. By this method a hole also traps itself in the perfect crystal, by 1.07 eV, so no more than the rest of its depth binds it to the defect. The hybrid ran only on its structures, so a level beside a charge of 0 isn't settled here either.", "As the Fermi level rises through the gap, the defect's charge seems to go from +1 to 0, then −1, then −2. (+1/0) isn't settled, and came out 2.12 eV above the valence-band top and 5.47 eV below the conduction-band bottom. (0/−1) isn't settled, and came out 2.83 eV above the valence-band top and 4.76 eV below the conduction-band bottom. (−1/−2) lies 2.88 eV above the valence-band top and 4.72 eV below the conduction-band bottom.", "Counting from the valence-band top, the study from r²SCAN's energies, in HSE06's gap of 5.5 eV, has (+1/−1) unsettled at 0.93 eV; (−1/−2) at 2.00 eV. That puts (−1/−2) 3.51 eV below HSE06's conduction-band bottom. That study's energy at a charge of −1 isn't plain r²SCAN's, whose self-interaction tends to spread a carrier. The trapped hole's energy is taken from its orbital, as calculated in the same structure without that carrier. Not all of that study's levels are settled.", "At a charge of −2, its 8 nearest O (at first 2.52 to 2.92 Å away) move by 0.1 to 0.3 Å outwards. At a charge of −1, with one unpaired electron and 90% of the atoms' spin on two O, its 8 nearest O (at first 2.52 to 2.92 Å away) move about 0.15 Å outwards. At a charge of 0, one O atom nearby moves 1.9 Å towards the site, and then has 1 Si at 1.60 Å and 1 Ga at 1.88 Å, while one other O atom moves 1.8 Å, and two O have formed a bond of 1.51 Å. At a charge of +1, with one unpaired electron and 72% of the atoms' spin on one O, one O atom nearby moves 1.0 Å, and then has 1 O at 1.40 Å, while 3 other O atoms move 0.5 to 0.9 Å.", "At a charge of +1, DD-RSH-CAM leaves a force of 4.7 eV/Å, net of any in the perfect cell, on an atom, so that state might gain up to some tenths of an eV by relaxing. With self-interaction taken out, the study in r²SCAN traps a hole 2.00 eV from the valence-band top, at a charge of −1. Methods can differ by half an eV or more on such a carrier, even on one structure.", "At a charge of +4 and 0 at least one starting structure didn't settle, or rearranged the whole cell, and is left out. At a charge of 0 or above, the vacancy's holes can bond the anions around it in many ways. So further starting structures brought those anions together, or moved one towards the empty site. The most promising new structures, if any, were also relaxed in r²SCAN, and count where it finds them clearly lower. A still lower one isn't ruled out."], "on_the_method": {"known_error": "This sort of defect wasn't checked systematically, but donors' levels deeper than 0.1 eV were 0.4 eV from measured ones on average, and anion vacancies' 0.2 eV."}}, "run_times": {"this_property": ["Our DFT code, r²SCAN DFPT permittivity and Born charges with their ground state (23 atoms, 36 k-points, further k-points of its own for the field's response): 16 s on 16 vCPUs (AMD EPYC).", "Our DFT code, RPA@r²SCAN dielectric matrix at one q-point with its ground state (23 atoms, 2 k-points, 1,263 empty bands, 150 eV screening cutoff): 42 s on 16 vCPUs (AMD EPYC).", "Our DFT code, DD-RSH-CAM single point (23 atoms, 36 k-points): 74 s on 16 vCPUs (AMD EPYC).", "Our DFT code, DD-RSH-CAM's screened stand-in single point with band energies, 2 runs (23 atoms, 36 k-points): 94 s (bands at 1 k-point) and 2.0 min (bands at 2 k-points) on 16 vCPUs (AMD EPYC).", "Our DFT code, r²SCAN single point (23 atoms, 36 k-points): 17 s on 4 vCPUs (AMD EPYC).", "Our DFT code, HSE06 single point with band energies (23 atoms, 36 k-points, bands at 2 k-points): 90 s on 16 vCPUs (AMD EPYC).", "Our DFT code, r²SCAN single point with band energies (23 atoms, 72 k-points, bands at 4 k-points): 17 s on 4 vCPUs (AMD EPYC).", "Our DFT code, r²SCAN DFPT Γ-point phonons, permittivity and Born charges with their ground state (23 atoms, 36 k-points, further k-points of its own for the field's response): 61 s on 16 vCPUs (AMD EPYC).", "pydefect, finite-size charge corrections, 51 runs: 2 to 3 s each on 4 vCPUs, summing to 1.9 min.", "Its runs, timed or not, include those on the perfect crystal, and the semilocal search for the defect's structures."]}}